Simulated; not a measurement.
{"formula": "Cd4ZnS5", "space_group": "R3m", "property": "point defect", "of": {"defect": "interstitial S"}, "method": {"name": "r²SCAN supercell at one k-point, searched from several starting structures in PBEsol, corrected for its size, and set against HSE06's band edges", "program": "VASP 6.6.1, with our DFT code for the band edges and the permittivity, and pydefect 0.10.1 for the correction", "known_error": "This sort of defect wasn't checked systematically, but donors' levels deeper than 0.1 eV were 0.4 eV from measured ones on average, and anion vacancies' 0.6 eV; formation energies were 0.5 eV off for Schottky and Frenkel pairs, nearly all in halides, and a like calculation of neutral oxygen vacancies was 0.8 eV off."}, "notes": ["Charges from +2 to −2 were calculated, in a supercell of 70 atoms whose images lie 10.8 Å apart. There, at one mean-value k-point, away from Γ, VASP relaxed 18 defect structures with PBEsol, and then, with r²SCAN, the best at each charge that the defect held. A relaxation stops, often at its first step in the second functional, once it is predicted to gain under 4 meV more in the first or 8 meV in the second, and that gain is counted. One that runs out of steps may have up to 50 meV left. The size correction (after Kumagai and Oba) uses a static permittivity of 8.9 to 9.4 by axis.", "The remaining notes are on the crystal's structure and ground state.", "The gap in r²SCAN is typically 20 to 30% too narrow, by our tests."], "caution": "Some of these results are doubtful; see the notes after them.", "structure": {"cell": {"a": 4.078, "c": 50.371}, "sites": [["Cd", "3a", 0, 0, 0], ["Cd", "3a", 0, 0, 0.1963], ["Cd", "3a", 0, 0, 0.4019], ["Cd", "3a", 0, 0, 0.5981], ["Zn", "3a", 0, 0, 0.7988], ["S", "3a", 0, 0, 0.0503], ["S", "3a", 0, 0, 0.2465], ["S", "3a", 0, 0, 0.4524], ["S", "3a", 0, 0, 0.6484], ["S", "3a", 0, 0, 0.8449]], "relaxed_in": "r²SCAN", "starting_structure": "a calculated one from the Alexandria database"}, "values": {"host_band_gap_eV": 2.2, "stable_charges": [2, 1, 0], "transition_levels": [{"charges": "+2/+1", "above_valence_band_eV": 0.1, "below_conduction_band_eV": 2.1}, {"charges": "+1/0", "above_valence_band_eV": 0.59, "below_conduction_band_eV": 1.61}], "formation_energy_with_fermi_level_at_valence_band_top_eV": {"+2": 0.35, "+1": 0.45, "0": 1.04, "-1": 3.84, "-2": 5.75}, "formation_energy_with_fermi_level_in_mid_gap_eV": 1.04, "growth_for_these_energies": {"favours_the_defect": "most", "chemical_potentials_from_elements_at_0_K_eV": {"S": 0.0}, "in_equilibrium_with": ["the phases into which the crystal would decompose, in its place", "elemental S"]}, "opposite_growth": {"chemical_potentials_from_elements_at_0_K_eV": {"S": -1.62}, "in_equilibrium_with": ["the phases into which the crystal would decompose, in its place", "elemental Cd", "solid CdS from the Materials Project"], "adds_to_formation_energy_eV": 1.62}, "unpaired_electrons": {"+2": 0, "+1": 1, "0": 0}, "capture_of_a_carrier": {"charge_before": 1, "captures": "electron", "zero_phonon_line_eV": 1.61, "relaxation_energy_eV": 0.37, "mean_phonon_energy_meV": 40, "huang_rhys_factor": null, "classical_barrier_to_nonradiative_capture_eV": 1.02, "emission_peak_if_radiative_eV": 1.23, "emission_width_at_300_K_eV": 0.36}}, "ground_state": {"method": "r²SCAN", "program": "our DFT code", "energy_above_hull_meV_per_atom": 24, "magnetic_order": "none"}, "notes_on_the_results": {"notes": ["Aligned by the mean electrostatic potential, HSE06's valence-band top lies 0.39 eV below r²SCAN's, and its conduction-band bottom 0.20 eV above r²SCAN's, whose gap is 1.61 eV with the supercell's settings. Unless it is said below, a deep level stays put while those edges move, so its depth changes by that edge's shift.", "No negative state was found to be stable in the gap (though the crossing (0/−2) lies only 0.16 eV inside the conduction band).", "At a charge of 0, it has 1 S at 2.04 Å and 1 Zn at 2.30 Å, and one S atom has moved 0.9 Å away from it. At a charge of +1, with one unpaired electron and 72% of the atoms' spin on two S, it has 1 S at 1.99 Å and 1 Zn at 2.38 Å, and one S atom has moved 0.9 Å away from it. At a charge of +2, it has 2 S at 2.07 to 2.10 Å and 1 Zn at 2.48 Å, and one S atom has moved 1.2 Å towards it.", "At a charge of −2 it or the atoms near it can rearrange, but the best such structure that was found misses being stable by 0.32 eV where it comes nearest: it has 3 Zn at 2.31 Å, and 3 S atoms have moved 0.7 to 0.8 Å away from it.", "These energies put the crystal 24 meV per atom above its competing phases of other formulas, which is within the functional's error, so it is taken as level with them, which narrows the chemical potentials' range or fixes them.", "At a charge of +1 the defect can capture an electron from the conduction-band bottom, which frees 1.61 eV. The atoms then move, by 4.7 amu^½ Å in mass-weighted distance, and give 0.37 eV to phonons, so the emission peaks at 1.23 eV. Of that relaxation, 0.11 eV is the correction for the cell's size, mostly for the ions' polarisation beyond it. The motion and its forces are only those within the cell. By the forces that set off that motion, the phonons' mean energy is 40 meV, and so the Huang–Rhys factor is 9.4. That makes the band 0.29 eV wide at half its height in the cold, and 0.36 eV at 300 K. The two states' parabolas cross 1.0 eV up, which is the classical barrier to capture without light. Any error in HSE06's gap passes into these energies. Stiff modes rule the phonons' mean energy, and far softer ones the atoms' motion, so that Huang–Rhys factor can't be trusted. In our tests in GaN, this method's emission peaks were 0.15 to 0.9 eV too low.", "That near the valence-band top, and at so high a charge, (+2/+1) may not lie in the gap at all, given the error of the correction for the cell's size.", "The level (+2/+1) lies inside r²SCAN's own valence band, and would leave the gap if it moved with that edge to HSE06's. Each charge's spin was chosen at a k-point that splits degenerate levels, and in PBEsol unless another came close there, so a higher one may be the true one. Only its likeliest places were calculated, so a lower one may have been missed. Only the nearest neighbours are listed, so longer bonds may be left out."]}, "run_times": {"this_property": ["Our DFT code, r²SCAN single point (10 atoms, 49 k-points): 5 s on 4 vCPUs (AMD EPYC 9R45).", "Our DFT code, HSE06 single point (10 atoms, 49 k-points): 45 s on 16 vCPUs (AMD EPYC).", "Our DFT code, r²SCAN single point with band energies (10 atoms, 100 k-points, bands at 4 k-points): 14 s on 4 vCPUs (Intel Xeon 6975P-C).", "Our DFT code, r²SCAN DFPT Γ-point phonons, permittivity and Born charges with their ground state (10 atoms, 100 k-points, further k-points of its own for the field's response): 55 s on 16 vCPUs (AMD EPYC).", "pydefect, finite-size charge corrections, 18 runs: 2 to 3 s each on 4 vCPUs, summing to 40 s.", "Its runs, timed or not, include those on the perfect crystal, and any on an element, but not those behind its hull of competing phases."]}}